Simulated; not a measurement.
{"formula": "Ba2MgMoO6", "space_group": "Fm-3m", "property": "point defect", "of": {"defect": "K on Ba's site"}, "method": {"name": "r²SCAN supercell at one k-point, searched from several starting structures in PBEsol, relaxed in VASP, given its energies by single points in our DFT code, corrected for its size, and set against HSE06's band edges", "program": "VASP 6.6.1 for the supercells' structures, with our DFT code for their energies, our DFT code for the band edges and the permittivity, and pydefect 0.10.1 for the correction", "known_error": "Twenty-four acceptors' levels were 0.26 eV from measured ones on average, and mostly too deep, and localised holes were up to 0.8 eV too deep; formation energies were 0.5 eV off for Schottky and Frenkel pairs, nearly all in halides, and a like calculation of neutral oxygen vacancies was 0.8 eV off. All those tests but the oxygen vacancies' had VASP's energies for the supercells, and not our DFT code's. The cells weren't relaxed again in our DFT code, which would usually change the energies only slightly. A capture's relaxation and emission peak are more sensitive to that."}, "notes": ["Charges from +1 to −1 were calculated, in a supercell of 60 atoms whose images lie 9.9 Å apart. There, at one mean-value k-point, away from Γ, VASP relaxed ten defect structures with PBEsol, and then, with r²SCAN, the best at each charge that the defect held. A relaxation stops, often at its first step in the second functional, once it is predicted to gain under 4 meV more in the first or 8 meV in the second, and that gain is counted. One that runs out of steps may have up to 50 meV left. The size correction (after Kumagai and Oba) uses a static permittivity of 23.", "The remaining notes are on the crystal's structure and ground state.", "The gap in r²SCAN is typically 20 to 30% too narrow, by our tests."], "caution": "Some of these results are doubtful; see the notes after them.", "structure": {"cell": {"a": 8.098}, "sites": [["Ba", "8c", 0.25, 0.25, 0.25], ["Mg", "4a", 0, 0, 0], ["Mo", "4b", 0.5, 0.5, 0.5], ["O", "24e", 0.2618, 0, 0]], "relaxed_in": "r²SCAN", "starting_structure": "a calculated one from the Materials Cloud three-dimensional crystals database, as copied in the data set Massive Atomic Diversity"}, "values": {"host_band_gap_eV": 3.46, "stable_charges": [1, 0, -1], "transition_levels": [{"charges": "+1/0", "above_valence_band_eV": null, "below_conduction_band_eV": null}, {"charges": "0/-1", "above_valence_band_eV": 0.79, "below_conduction_band_eV": 2.67, "kind": "hole localised at the defect"}], "formation_energy_with_fermi_level_at_valence_band_top_eV": {"+1": 1.54, "0": 1.87, "-1": 2.66}, "formation_energy_with_fermi_level_in_mid_gap_eV": 0.93, "growth_for_these_energies": {"favours_the_defect": "most", "chemical_potentials_from_elements_at_0_K_eV": {"K": -1.63, "Ba": -4.58}, "in_equilibrium_with": ["O₂ gas at 1000 K and 1 bar", "solid MgO from the Materials Project", "solid K₂MoO₄ from the Materials Project"]}, "unpaired_electrons": {"+1": 0, "0": 1, "-1": 0}, "capture_of_a_carrier": {"charge_before": 0, "captures": "electron", "zero_phonon_line_eV": 2.67, "relaxation_energy_eV": 1.17, "mean_phonon_energy_meV": 49, "huang_rhys_factor": 23.7, "classical_barrier_to_nonradiative_capture_eV": 0.48, "emission_peak_if_radiative_eV": 1.5, "emission_width_at_300_K_eV": 0.66}}, "ground_state": {"method": "r²SCAN", "program": "our DFT code", "energy_above_hull_meV_per_atom": 0, "magnetic_order": "none"}, "notes_on_the_results": {"notes": ["Aligned by the mean electrostatic potential, HSE06's valence-band top lies 0.75 eV below r²SCAN's, and its conduction-band bottom 0.24 eV above r²SCAN's, whose gap is 2.47 eV with the supercell's settings. Unless it is said below, a deep level stays put while those edges move, so its depth changes by that edge's shift.", "The formation energies and levels are from single points in our DFT code with r²SCAN, at the same k-point, on the structures that VASP relaxed: the perfect cell's and the defect's at charges of +1 and −1, and also as the trapped hole distorts it. The elements' energies are our DFT code's too, as the chemical potentials are. The structures, the spins, the orbitals that decide which states count and the relaxation that follows a capture are VASP's. So are r²SCAN's own gap and band edges above, and the energy by which the perfect crystal traps a carrier, which therefore compares only roughly with the energies here.", "The level (+1/0) isn't settled, since if the localised hole comes out too deep, it comes out too near the valence band. The crossing (+1/−1) doesn't depend on that, and lies 0.56 eV above the valence-band top. At the level (0/−1) the hole is localised on a single O (one with 3 Ba, 1 K, 1 Mg and 1 Mo neighbours). Its energy is taken from the orbital that it empties, in the distorted cell with that orbital filled, since r²SCAN would spread it out, and moves with the valence-band top from r²SCAN to HSE06.", "At a charge of −1, it has 12 O at 2.89 Å, 4 Mg at 3.49 Å and 4 Mo at 3.48 Å, where Ba had 12 O at 2.86 Å, 4 Mg at 3.51 Å and 4 Mo at 3.51 Å. At a charge of +1, it has 11 O at 2.51 to 3.00 Å, where Ba had 12 O at 2.86 Å (of which 1 O is now 3.13 Å away), and one O atom has moved 1.1 Å off its site, and two O have formed a bond of 1.52 Å. At a charge of 0 the defect has the localised hole. 72% of its orbital is on one O. The O's bond to Mo, of 1.91 Å, lengthens by 0.25 Å, its bond to Mg, of 2.11 Å, shortens by 0.03 Å, its 3 bonds to Ba, of 2.85 Å, lengthen by between 0.00 and 0.08 Å, and its bond to K, of 2.90 Å, shortens by 0.02 Å.", "At a charge of 0 the defect can capture an electron from the conduction-band bottom, which frees 2.67 eV. The atoms then move, by 2.6 amu^½ Å in mass-weighted distance, and give 1.17 eV to phonons, so the emission peaks at 1.50 eV. Of that relaxation, 0.37 eV is the correction for the cell's size, mostly for the ions' polarisation beyond it. The motion and its forces are only those within the cell. By the forces that set off that motion, the phonons' mean energy is 49 meV, and so the Huang–Rhys factor is 24. That makes the band 0.57 eV wide at half its height in the cold, and 0.66 eV at 300 K. The two states' parabolas cross 0.48 eV up, which is the classical barrier to capture without light. Any error in HSE06's gap passes into these energies. Stiff modes rule the phonons' mean energy, so the Huang–Rhys factor is a lower bound. The electron is taken from its band's edge, though by this method it first traps itself in this crystal, by 0.27 eV, which would lower the zero-phonon line by as much. In our tests in GaN, this method's emission peaks were 0.15 to 0.9 eV too low.", "By this method a hole also traps itself in the perfect crystal, by 0.47 eV, so no more than the rest of its depth binds it to the defect.", "These numbers aren't settled, and are only for information. Counted from the valence-band top, the runs put the level (+1/0) at 0.33 eV.", "O₂ is taken as no richer than at 1000 K and 1 bar, and all else is at 0 K. With the Fermi level less than 0.79 eV below the conduction-band bottom its energy is below zero, so it would form until it had pushed the Fermi level back.", "The charge 0 is stable by only 0.23 eV, which is within this method's error, so it may not be stable at all. This K has no valence electron left to give once the defect's charge is −1, so at +1 the further holes are on the host's atoms. Only the nearest neighbours are listed, so longer bonds may be left out. In such a compound of Mo, HSE06's gap may be too wide as well as too narrow, and the levels' depths err with it. The edges' error also passes into the formation energies of charged states, and of those with a shallow or localised carrier."]}, "run_times": {"this_property": ["Our DFT code, r²SCAN single point (10 atoms, 4×4×4 k-mesh): 5 s on 4 vCPUs (AMD EPYC).", "Our DFT code, HSE06 single point (10 atoms, 4×4×4 k-mesh): 8 s on 16 vCPUs (AMD EPYC).", "Our DFT code, r²SCAN single point with band energies (10 atoms, 5×5×5 k-mesh, bands at 4 k-points): 6 s on 4 vCPUs (Intel Xeon).", "Our DFT code, r²SCAN DFPT Γ-point phonons, permittivity and Born charges with their ground state (10 atoms, 5×5×5 k-mesh, further k-points of its own for the field's response): 22 s on 16 vCPUs (Intel Xeon).", "pydefect, finite-size charge corrections, 14 runs: 2 s each on 4 vCPUs, summing to 28 s.", "Our DFT code, r²SCAN single point, 4 runs (60 atoms, 1 k-point): from 20 s to 34 s (charged cell) on 4 vCPUs (Intel Xeon), summing to 2.0 min.", "Our DFT code, r²SCAN single point with band energies (10 atoms, 5×5×5 k-mesh, bands at 16 k-points): 15 s on 4 vCPUs (Intel Xeon).", "Its runs, timed or not, include those on the perfect crystal, and any on an element, but not those behind its hull of competing phases."]}}